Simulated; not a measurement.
{"defect": "a vacancy of O", "passivant": "2 H", "place": "0.1 Å into the amorphous SiO₂ from interface 2, the first interface of SiO₂ with Hf₀.₅Zr₀.₅O₂", "stack": "Hf₀.₅Zr₀.₅O₂/SiO₂ on Si(001)", "series": ["the passivants of one O vacancy (at O259, a vacancy of O) in a stack of Hf₀.₅Zr₀.₅O₂/SiO₂ on Si(001), by the passivant"], "model": "The clean cell has 289 atoms and is 10.9 × 10.9 Å in the plane. It repeats 16 Å of Si, 6 Å of amorphous SiO₂, 10 Å of amorphous Hf₀.₅Zr₀.₅O₂ and 6 Å of amorphous SiO₂, with no vacuum. The cell is a periodic stack of 16 Å of Si(001), at its own r²SCAN lattice in the plane, and 10 Å of amorphous Hf₀.₅Zr₀.₅O₂, of about 7.5 g/cm³, with 6 Å of amorphous SiO₂ between them on each side. The channel's two faces have 24 Si–O and 4 Si–H bonds, and 2 Si–Si between their own atoms. The film has just enough oxygen to close every shell. The learned potentials NEP89 and PET-MAD melted the film and cooled it over about 160 ps, with restraints that kept the faces' chosen bonds, the layers and a small dipole, and kept it from crystallising. It was chosen from several such quenches for a clean gap and a weak field in the channel, in r²SCAN, as HfO₂/SiO₂ on Si(001), whose elements were then changed. r²SCAN made and undid 12 defects in it, to let it settle, and relaxed its atoms and its period. A real interface has many local structures, and this is only one model.", "method": "Plane-wave PAW DFT in our DFT code, with waves that fade out about a cutoff of 510 eV and end at 561, the one k-point (¼, ¼, ¼) and 0.01 eV of Gaussian smearing. The meta-GGA r²SCAN and the screened hybrid HSE06 each relaxed all the atoms, at a fixed lattice. The learned potential PET-MAD, which knows no charge, relaxed 42 starts of the bare defect and 100 with the passivant, and proposed their forms. Rough neutral single points, and then the relaxed states' orbitals, suggested which charges could be stable with the Fermi level between about -1.6 and 2.7 eV on HSE06's scale below. No charge past ±4 was tried, nor past ±2 in a cell that differs from the clean one only by an O atom or an added H. r²SCAN relaxed the likeliest forms, and any that were built by rule, with the charge +2, +1 or 0 when bare and +4, +3, +2, +1 or 0 with the passivant. In each charge that the bare defect or the passivated one held, it also relaxed any new form among the lowest two that another learned potential found from those forms and 32 or more distortions. For the bare and the passivated defect that search had two rounds, whose starts and forms are counted together, repeats included. The second had more and other distortions, and handed up to twice as many forms to r²SCAN. HSE06 relaxed the lowest of them, and further starts. Each charge's lowest state was then solved again with a free spin and a search for lower electronic states. A charge counts only if it stays at the defect, and its periodic images are removed by this study's own solution of Komsa and Pasquarello's model for layered dielectrics. The single points are only of the charges that HSE06 holds. So small a cell can't show a shallow level. A layer's band edges are calculated apart, in the same functional on a k-mesh, and lined up by the potential at its inner atoms. They are the bulk material's, and lack a thin layer's confinement, though a monolayer's are those of the lone sheet. A crystal's have r²SCAN's shift from spin–orbit coupling, which nothing else has, and a glass's lie in the tails of its bands. No energy has vibrations or temperature.", "known_errors": "Against 10 measured activation energies of H₂'s reaction with dangling bonds and of the H's loss, with zero-point terms, HSE06 was 0.35 eV off on average (16% of their size). That missed our marks, but beat predicting no change between like cases. The others' mean misses were: HISS 0.36 eV (17%), r²SCAN 0.39 eV (18%). At the Si and Ge of a channel, its barriers counted from H₂ in the gas were on average 0.33 eV too low (21%), and its energies to free an H atom 0.48 eV too high (18%). Some of the measured barriers count from H₂ dissolved in the oxide, which could move that first error by 0.1 eV (6%) either way. Those are all in Si, SiGe, SiC or SiO₂, and no other material's, passivant's or step's energy was checked. r²SCAN's anharmonic X–H stretches were on average 2.6% from 12 measured ones, some of them on free surfaces. That failed our check, as it did no better between like cases than predicting no change. Against 10 measured levels of dangling bonds at Si and SiC under SiO₂, HSE06 was 0.58 eV off on average (28% of the gap). That failed our check, as it did no better between like cases than predicting no change. On Si its +1/0 levels were on average 0.31 eV too low (28%), and its 0/−1 levels 0.13 eV too high (12%). On SiC those of a C adatom over a second-layer C, which may not be the measured centre, were 2.01 eV too high (62%). Against 46 measured levels of main-group defects in bulk crystals, placed in the middle of such stacks' channels, HSE06 gave a value for 43, and was 0.13 eV off on average (7% of the gap). That missed our marks, but beat predicting no change between like cases. Against 24 measured levels of transition metals placed likewise, HSE06 was 0.18 eV off on average (13% of the gap). That passed our check. Against 9 measured levels in insulators, which are less surely assigned, HSE06 gave a value for 7, and was 0.54 eV off on average (8% of the insulator's calculated gap), mostly too low. That missed our marks, but beat predicting no change between like cases. Against 36 measured valence offsets at insulators, HSE06 was 0.73 eV off on average (36% of their size), mostly too low. That missed our marks, but beat predicting no change between like cases. HSE06's isotropic hyperfine couplings were a median of 22% from 9 measured ones. That missed our marks, but beat predicting no change between like cases. This stack's HSE06 barrier for holes from Si into amorphous SiO₂, as a mean over its interfaces, is 0.60 eV (13%) under the median of 4 laboratories' measurements. This stack's HSE06 barrier for electrons from the valence edge of Si into amorphous SiO₂, as a mean over its interfaces, is 0.63 eV (15%) under the median of 2 laboratories' measurements. A 4×4 k-mesh moved r²SCAN's formation energies of seven defects by up to 0.03 eV (about 1%) in a stack on Si that is 12 Å wide, and a Si vacancy's by 0.18 eV (about 5%) in one of 11 Å. The search for forms had one round unless the method says two, and it can miss a lower one, above all in a glass. After one round, a harder search put some charge over 0.1 eV lower in r²SCAN in 18 of 70 random defects, by 0.55 eV on average (19% of those formation energies) and up to 1.3. After two, a third round did so in 8 of 50 others, by 0.47 eV on average (23% of those formation energies) and up to 1.0. A state with fewer than two unpaired electrons had our DFT code's light search for lower electronic states, and its standard one lowered none of 180 such states. In 139 defects, VASP's r²SCAN levels on the same structures differed by 0.02 eV on average (0.8% of the first layer's HSE06 gap). In 73 cases drawn at random, a wider search from another seed found a passivated form over 0.1 eV lower in r²SCAN for 21, by up to 3.44 eV (74% of its binding energy). In 69 cases, VASP's r²SCAN binding energy on the same structures differed by 0.03 eV on average (0.5%).", "notes": ["The lone interstitial: In HSE06's charge +1 it brings the new bonds O165–Zr274 and O190–H290. In HSE06's charge −1 it brings the new bonds Hf140–H290 and Hf239–O286.", "Bare: The defect may have further levels in its own layer's wider gap, since a charge whose orbital lies in the bands of Si can't be kept on it here.", "With the passivant: The defect may have further levels in its own layer's wider gap, since a charge whose orbital lies in the bands of Si can't be kept on it here."], "conventions": "Edges, levels and orbitals count from each functional's own valence edge of Si, where that layer comes nearest to the bare defect, though a lone interstitial inside that layer counts from the edge at its own place. A built-in field makes that edge vary with depth, which moves any energy that changes the charge. A binding energy is what it takes to remove the passivant, and a reaction energy is negative where passivation gives energy off. An energy at an edge or at mid-gap has the Fermi level there in Si, and each defect in its lowest held charge. Atoms keep their numbers in the clean stack, added ones follow those, and z runs across the layers. Each near atom is at its periodic image nearest the defect, so a bond may cross the cell's edge. An IAO charge is an atom's charge in our DFT code's intrinsic atomic orbitals.", "band_edges_eV": {"HSE06": {"Si": {"valence": 0.0, "conduction": 1.13}, "amorphous SiO₂": {"valence": -3.48, "conduction": 3.99}, "amorphous Hf₀.₅Zr₀.₅O₂": {"valence": -3.1, "conduction": 2.2}}, "HISS": {"Si": {"valence": 0.0, "conduction": 1.41}, "amorphous SiO₂": {"valence": -4.0, "conduction": 4.54}, "amorphous Hf₀.₅Zr₀.₅O₂": {"valence": -3.53, "conduction": 2.57}}, "TASK": {"Si": {"valence": 0.0, "conduction": 1.0}, "amorphous SiO₂": {"valence": -3.23, "conduction": 5.26}, "amorphous Hf₀.₅Zr₀.₅O₂": {"valence": -2.84, "conduction": 2.16}}, "r²SCAN": {"Si": {"valence": 0.0, "conduction": 0.76}, "amorphous SiO₂": {"valence": -2.89, "conduction": 3.48}, "amorphous Hf₀.₅Zr₀.₅O₂": {"valence": -2.63, "conduction": 1.59}}, "G₀W₀ from HSE06, in the bulk crystal, on HSE06's scale, with no like correction to the defect's levels": {"known_error": "G₀W₀'s edges aren't shown to be better than the hybrids'. It has no vertex terms or vibrations, its gap of Si is 1.41 eV, or 26% over the 1.12 measured at room temperature, and a start from r²SCAN made seven crystals' gaps 6 to 15% narrower.", "Si": {"valence": -0.55, "conduction": 0.86}}}, "binding_energy_eV": {"against 2 free H atoms": {"with both in charge +2": {"HSE06": 4.74, "HISS": 4.89, "r²SCAN": 4.85}, "with both in charge 0": {"HSE06": 6.0, "HISS": 6.22, "r²SCAN": 6.21}, "at the valence edge": {"HSE06": 4.74, "HISS": 4.89, "r²SCAN": 4.85}, "at mid-gap": {"HSE06": 5.12, "HISS": 5.25, "r²SCAN": 5.56}, "at the conduction edge": {"HSE06": 6.0, "HISS": 6.22, "r²SCAN": 6.21}}, "against 2 separate atoms of interstitial H, as found at one place 2.1 Å into the amorphous SiO₂": {"at the valence edge, where HSE06 gives that the charge +1": {"r²SCAN": 0.97}, "at mid-gap, where HSE06 gives that the charge −1": {"HSE06": 0.84, "r²SCAN": 0.91}, "at the conduction edge, where HSE06 gives that the charge −1": {"HSE06": 0.59, "r²SCAN": 0.8}}}, "reaction_energy_at_mid-gap_eV": {"exchanging atoms with H₂ molecules": {"HSE06": -0.59, "HISS": -0.73, "r²SCAN": -0.89}}, "effect on the gap of Si": {"bare, it has a deep level in the gap; with the passivant, it has a deep level in the gap": ["HSE06", "HISS", "r²SCAN"], "bare, it has a deep level in the gap; with the passivant, it is neutral across the gap": ["TASK"]}, "lowest_held_charges_as_the_Fermi_level_rises_through_that_gap": {"bare": {"HSE06": ["+2", "+1", "0"], "HISS": ["+2", "+1", "0"], "TASK": ["+2", "+1"], "r²SCAN": ["+2", "+1", "0"]}, "passivated": {"HSE06": ["+2", "0"], "HISS": ["+2", "0"], "TASK": ["0"], "r²SCAN": ["+2", "0"]}}, "charge_transition_levels_eV": {"bare": {"+2/+1": {"HSE06": 0.99, "HISS": 1.06, "TASK": 0.87, "r²SCAN": 0.67}, "+1/0": {"HSE06": 1.02, "HISS": 1.31, "TASK": 1.06, "r²SCAN": 0.74}}, "passivated": {"+2/0": {"HSE06": 0.37, "HISS": 0.52, "TASK": -0.17, "r²SCAN": 0.03}}}, "agreement_of_the_functionals": {"spread_of_the_binding_energy_at_mid-gap": "0.44 eV, or 9% of HSE06's binding energy", "all_give_the_reaction_with_the_elements_one_sign": true}, "bare_at_mid-gap_in_HSE06": [{"charge": "+2", "net_spin_moment_mu_B": 0, "atoms": [{"atom": "Si189", "bonds_angstrom": {"O156": 1.577, "O121": 1.587, "O262": 1.593, "O163": 1.73}, "bond_angles_degrees": [95.6, 103.8, 111.2, 111.6, 113.2, 120.1], "iao_charge": 1.8, "iao_charge_in_the_clean_stack": 1.79}, {"atom": "Zr260", "bonds_angstrom": {"O221": 1.884, "O183": 2.022, "O190": 2.03, "O249": 2.075, "O158": 2.256}, "iao_charge": 1.69, "iao_charge_in_the_clean_stack": 1.68}, {"atom": "Hf253", "bonds_angstrom": {"O197": 1.983, "O121": 2.0, "O231": 2.065, "O195": 2.073, "O179": 2.092, "O244": 2.768}, "iao_charge": 1.56, "iao_charge_in_the_clean_stack": 1.56}, {"atom": "O121", "bonds_angstrom": {"Si189": 1.587, "Hf253": 2.0}, "bond_angles_degrees": [156.7], "iao_charge": -0.86, "iao_charge_in_the_clean_stack": -0.86}, {"atom": "Zr216", "bonds_angstrom": {"O256": 1.933, "O284": 1.972, "O264": 1.995, "O163": 2.177, "O197": 2.185}, "iao_charge": 1.66, "iao_charge_in_the_clean_stack": 1.68}, {"atom": "Zr136", "bonds_angstrom": {"O226": 1.953, "O124": 2.012, "O167": 2.031, "O288": 2.073, "O238": 2.138}, "iao_charge": 1.61, "iao_charge_in_the_clean_stack": 1.62}, {"atom": "O165", "bonds_angstrom": {"Zr148": 2.046, "Zr168": 2.154, "Zr274": 2.371}, "bond_angles_degrees": [104.1, 109.5, 113.9], "iao_charge": -0.82, "iao_charge_in_the_clean_stack": -0.82}], "distances_across_the_defect_angstrom": {"Si189–Hf253": 3.51, "Zr260–Hf253": 4.17, "Si189–Zr260": 4.87}, "new_bonds_angstrom": {"O163–Si189": 1.73, "O165–Zr274": 2.37, "O244–Hf253": 2.77}, "broken_bonds_angstrom": {"O121–Zr216": 3.39, "Zr136–O165": 2.88}, "largest_move_of_a_host_atom_angstrom": {"within 5 Å": 1.24, "beyond": 0.55}, "localised_orbitals": [{"eV": 1.96, "spin": "both", "filling": 0.0, "share_on_the_near_atoms": 0.35, "largest_shares": {"Zr260": 0.21, "Zr174": 0.09, "Zr230": 0.05}}], "included_correction_for_periodic_images_eV": -0.42}], "passivated_in_HSE06": [{"charge": "+2", "net_spin_moment_mu_B": 0, "atoms": [{"atom": "H290", "bonds_angstrom": {"O164": 0.966}, "iao_charge": 0.42}, {"atom": "H291", "bonds_angstrom": {"Zr260": 1.984, "Hf253": 1.995}, "bond_angles_degrees": [139.2], "iao_charge": -0.34}, {"atom": "Si189", "bonds_angstrom": {"O156": 1.588, "O262": 1.59, "O121": 1.611, "O163": 1.677}, "bond_angles_degrees": [94.6, 103.3, 112.6, 113.1, 114.6, 116.7], "iao_charge": 1.8, "iao_charge_in_the_clean_stack": 1.79}, {"atom": "Zr260", "bonds_angstrom": {"O221": 1.901, "H291": 1.984, "O183": 2.045, "O190": 2.078, "O249": 2.149, "O158": 2.286}, "iao_charge": 1.63, "iao_charge_in_the_clean_stack": 1.68}, {"atom": "Hf253", "bonds_angstrom": {"H291": 1.995, "O197": 2.024, "O231": 2.035, "O179": 2.063, "O195": 2.096, "O121": 2.25}, "iao_charge": 1.51, "iao_charge_in_the_clean_stack": 1.56}, {"atom": "Zr136", "bonds_angstrom": {"O226": 1.951, "O124": 2.01, "O167": 2.026, "O288": 2.091, "O238": 2.162}, "iao_charge": 1.62, "iao_charge_in_the_clean_stack": 1.62}, {"atom": "O165", "bonds_angstrom": {"Zr148": 2.066, "Zr168": 2.2, "Zr274": 2.203}, "bond_angles_degrees": [104.8, 108.6, 113.6], "iao_charge": -0.83, "iao_charge_in_the_clean_stack": -0.82}, {"atom": "Zr174", "bonds_angstrom": {"O193": 1.961, "O172": 2.008, "O125": 2.022, "O270": 2.047, "O279": 2.252}, "iao_charge": 1.63, "iao_charge_in_the_clean_stack": 1.64}], "distances_across_the_defect_angstrom": {"Si189–Hf253": 3.6, "Zr260–Hf253": 3.73, "Si189–Zr260": 4.78}, "new_bonds_angstrom": {"O163–Si189": 1.68, "O164–H290": 0.97, "O165–Zr274": 2.2, "Hf253–H291": 1.99, "Zr260–H291": 1.98}, "broken_bonds_angstrom": {"Zr136–O165": 2.87, "Zr174–O263": 3.17, "Zr208–O273": 2.89, "O215–Zr274": 3.47, "Hf239–O273": 2.93}, "largest_move_of_a_host_atom_angstrom": {"within 5 Å": 1.06, "beyond": 0.62}, "included_correction_for_periodic_images_eV": -0.19}, {"charge": "0", "net_spin_moment_mu_B": 0, "atoms": [{"atom": "H290", "bonds_angstrom": {"Si189": 1.484}, "iao_charge": -0.23}, {"atom": "H291", "bonds_angstrom": {"Zr260": 1.938, "Hf253": 1.94}, "bond_angles_degrees": [147.6], "iao_charge": -0.31}, {"atom": "Si189", "bonds_angstrom": {"H290": 1.484, "O156": 1.599, "O262": 1.624, "O121": 1.627}, "bond_angles_degrees": [105.5, 107.1, 107.2, 109.1, 111.8, 115.6], "iao_charge": 1.58, "iao_charge_in_the_clean_stack": 1.79}, {"atom": "Zr260", "bonds_angstrom": {"O221": 1.916, "H291": 1.938, "O190": 2.053, "O183": 2.107, "O249": 2.157, "O158": 2.283}, "iao_charge": 1.62, "iao_charge_in_the_clean_stack": 1.68}, {"atom": "Hf253", "bonds_angstrom": {"H291": 1.94, "O197": 2.025, "O195": 2.063, "O121": 2.07, "O231": 2.084, "O179": 2.091}, "iao_charge": 1.47, "iao_charge_in_the_clean_stack": 1.56}], "distances_across_the_defect_angstrom": {"Si189–Hf253": 3.35, "Zr260–Hf253": 3.72, "Si189–Zr260": 3.89}, "new_bonds_angstrom": {"Si189–H290": 1.48, "Hf253–H291": 1.94, "Zr260–H291": 1.94}, "largest_move_of_a_host_atom_angstrom": {"within 5 Å": 0.48, "beyond": 0.19}, "localised_orbitals": [{"eV": -2.97, "spin": "both", "filling": 1.0, "share_on_the_near_atoms": 0.74, "largest_shares": {"H291": 0.28, "O183": 0.13, "H290": 0.06, "O231": 0.06}}], "included_correction_for_periodic_images_eV": 0.0, "near_atoms_angstrom": {"H291": [0.46, 0.87], "H290": [-0.48, -0.32, -0.95], "Si189": [0.11, -1.68, -0.97], "Zr260": [-0.28, 2.04, 0.11], "O121": [0.59, -2.02, 0.54], "Hf253": [0.37, -0.92, 2.28], "O221": [0.68, 2.07, -1.55], "O195": [-1.63, -0.45, 2.12], "O156": [1.35, -1.63, -1.99], "O190": [-2.2, 2.06, -0.6], "O183": [1.33, 2.55, 1.37], "O231": [2.42, -0.71, 1.96], "O164": [-2.88, -1.45, -0.21], "O262": [-1.04, -2.65, -1.58], "O158": [-1.15, 2.44, 2.18], "O237": [-0.83, 0.93, -3.35], "O179": [0.98, 0.68, 3.49], "Si138": [-2.58, -2.11, -1.65], "O132": [3.68, 0.68], "Hf285": [2.64, 1.35, 2.36], "O289": [-2.59, -1.06, -2.86], "O197": [0.66, -2.79, 2.98], "O249": [-0.7, 4.15, 0.26]}}], "hydrogen's_vibrations_in_r²SCAN": {"charge": "0", "stretches_with_only_that_bond's_atoms_moving_per_cm": [{"bond": "Si189–H290", "length_angstrom": 1.49, "with_H": {"harmonic": 2142, "anharmonic_fundamental": 2069}, "with_D": {"harmonic": 1541, "anharmonic_fundamental": 1503}}], "harmonic_modes_of_its_H_with_all_other_atoms_held_per_cm": [816, 839, 875, 1013, 1821, 2117], "their_zero_point_energy_eV": {"H": 0.464, "D": 0.328}}, "higher_forms_with_the_passivant": {"charge +2": {"HSE06": [{"eV_higher": 0.22, "net_spin_moment_mu_B": 0, "new_bonds_angstrom": {"O163–Si189": 1.69, "O244–Hf253": 2.42, "Zr260–H290": 2.3, "O261–Hf268": 2.26, "H290–H291": 0.76}}], "r²SCAN": [{"eV_higher": 0.1, "net_spin_moment_mu_B": 0, "new_bonds_angstrom": {"O163–Si189": 1.69, "O165–Zr274": 2.33, "O190–H290": 0.98, "Hf253–H291": 2.02, "Zr260–H291": 1.98}, "broken_bonds_angstrom": {"Zr136–O165": 2.84}}, {"eV_higher": 0.47, "net_spin_moment_mu_B": 0, "new_bonds_angstrom": {"O163–Si189": 1.69, "O195–H291": 0.98, "Hf253–H290": 2.12, "Zr260–H290": 2.01}}, {"eV_higher": 0.78, "net_spin_moment_mu_B": 0, "new_bonds_angstrom": {"O121–H290": 1.01, "O163–Si189": 1.68, "O179–Zr245": 2.7, "O244–Hf253": 2.35, "Hf253–H291": 2.21, "Zr260–H291": 1.97, "O261–Hf268": 2.21}, "broken_bonds_angstrom": {"O121–Zr216": 3.19, "Hf150–O261": 2.9}}, {"eV_higher": 1.0, "net_spin_moment_mu_B": 0, "new_bonds_angstrom": {"Si189–H291": 1.54, "O195–H290": 0.98, "O244–Hf253": 2.38, "Zr260–H291": 2.38, "O261–Hf268": 2.26}}, {"eV_higher": 1.13, "net_spin_moment_mu_B": 0, "new_bonds_angstrom": {"O121–H290": 0.99, "Si189–H291": 1.49, "O244–Hf253": 2.22, "Zr260–H291": 2.45, "O261–Hf268": 2.24}, "broken_bonds_angstrom": {"O121–Zr216": 3.08}}, {"eV_higher": 1.46, "net_spin_moment_mu_B": 0, "new_bonds_angstrom": {"O183–Hf253": 2.44, "O183–H291": 0.98, "Si189–H290": 1.51, "Zr260–H290": 2.32}, "broken_bonds_angstrom": {"O183–Zr245": 3.29}}, {"eV_higher": 2.22, "net_spin_moment_mu_B": 0, "new_bonds_angstrom": {"O164–H291": 0.97, "O165–Zr274": 2.3, "Si189–Zr260": 3.12, "O190–H290": 0.99, "O244–Hf253": 2.59}, "broken_bonds_angstrom": {"Zr136–O165": 2.92}}, {"eV_higher": 2.38, "net_spin_moment_mu_B": 0, "new_bonds_angstrom": {"O121–H291": 0.99, "O164–H290": 0.98, "Si189–Zr260": 2.93, "O244–Hf253": 2.29, "O261–Hf268": 2.29}, "broken_bonds_angstrom": {"O121–Zr216": 2.92}}, {"eV_higher": 2.54, "net_spin_moment_mu_B": 0, "new_bonds_angstrom": {"Si189–Zr260": 2.99, "O190–H291": 1.0, "O195–Zr260": 2.39, "O221–H290": 0.97, "O244–Hf253": 2.42, "O261–Hf268": 2.32}}, {"eV_higher": 2.74, "net_spin_moment_mu_B": 0, "new_bonds_angstrom": {"O163–Si189": 1.68, "O164–H290": 0.97, "O165–Zr274": 2.31, "O190–H291": 0.98}}, {"eV_higher": 3.11, "net_spin_moment_mu_B": 0, "new_bonds_angstrom": {"O121–H290": 0.98, "Si189–Zr260": 3.08, "O195–H291": 1.01, "O244–Hf253": 2.3, "O261–Hf268": 2.25}, "broken_bonds_angstrom": {"O121–Zr216": 3.0}}]}, "charge 0": {"r²SCAN": [{"eV_higher": 0.5, "net_spin_moment_mu_B": 0, "new_bonds_angstrom": {"O121–Hf239": 2.34, "O163–Si189": 1.75, "Si189–H290": 1.53, "Hf253–H290": 2.16, "Hf253–H291": 1.98, "Zr260–H291": 1.97}, "broken_bonds_angstrom": {"O132–Hf285": 3.23, "O173–Zr208": 2.87, "Hf239–O273": 3.04, "Hf239–O286": 3.11}}, {"eV_higher": 0.55, "net_spin_moment_mu_B": 0, "new_bonds_angstrom": {"O163–Si189": 1.69, "O190–Zr230": 2.47, "Hf253–H291": 1.92, "Zr260–H290": 1.88, "Zr260–H291": 1.95}}, {"eV_higher": 1.05, "net_spin_moment_mu_B": 0, "new_bonds_angstrom": {"Si189–H290": 1.46, "Si189–H291": 1.53, "O190–Zr230": 2.49, "O244–Hf253": 2.61, "Zr245–O249": 2.32, "Zr260–H291": 2.21, "O262–Si269": 1.62}, "broken_bonds_angstrom": {"Si189–O262": 2.96, "O249–Si269": 3.05}}, {"eV_higher": 2.9, "net_spin_moment_mu_B": 0, "new_bonds_angstrom": {"O121–H290": 1.01, "Si189–H291": 1.5, "O225–Zr274": 2.63, "O244–Hf253": 2.15, "Zr260–H291": 2.43, "O261–Hf268": 2.26}}]}}, "charges_tried_and_not_held_with_the_passivant": {"HSE06": {"+1": "the charge or a change of bonds went elsewhere in the stack"}, "r²SCAN": {"+4": "a hole lay in the stack's own filled states, wholly or in part", "+1": "the charge or a change of bonds went elsewhere in the stack"}}, "run_times": ["r²SCAN relaxation in our DFT code, 37 runs (288 to 290 atoms): 146 to 1,905 s each on 16 vCPUs (AMD EPYC, AMD EPYC 9755, Intel Xeon, Intel Xeon 6975P-C).", "search of the defect's forms with the learned potential PET-MAD, 6 runs (288 to 290 atoms): 453 to 873 s each on 16 vCPUs (AMD EPYC, Intel Xeon).", "r²SCAN single point with a search for lower states in our DFT code, 6 runs (288 to 290 atoms): 189 to 635 s each on 32 vCPUs (AMD EPYC, AMD EPYC 9755, Intel Xeon).", "r²SCAN rough single points on the proposed forms in our DFT code, 14 runs (288 to 290 atoms): 121 to 850 s each on 16 vCPUs (AMD EPYC, AMD EPYC 9755, Intel Xeon, Intel Xeon 6975P-C).", "relaxations with a learned potential, and not DFT, 15 runs (288 to 290 atoms): 4 to 19 s each on one shared H100.", "HSE06 relaxation in our DFT code, 7 runs (288 to 290 atoms): 459 to 1,288 s each on 32 vCPUs (AMD EPYC, Intel Xeon).", "HSE06 single point with a search for lower states in our DFT code, 6 runs (288 to 290 atoms): 1,316 to 3,782 s each on 32 vCPUs (AMD EPYC, AMD EPYC 9755, Intel Xeon).", "HISS single point with a search for lower states in our DFT code, 5 runs (288 to 290 atoms): 77 to 97 s each on one H100.", "HISS single point with a search for lower states in our DFT code (289 atoms): 1,552 s on 32 vCPUs (AMD EPYC).", "TASK single point with a search for lower states in our DFT code, 5 runs (288 to 290 atoms): 19 to 32 s each on one H100.", "TASK single point with a search for lower states in our DFT code (289 atoms): 173 s on 32 vCPUs (AMD EPYC).", "r²SCAN relaxation in our DFT code, 40 runs (289 to 290 atoms): 16 to 91 s each on one H100.", "r²SCAN single point with a search for lower states in our DFT code, 3 runs (290 atoms): 20 to 24 s each on one H100.", "HSE06 relaxation in our DFT code, 4 runs (290 atoms): 26 to 113 s each on one H100.", "HSE06 single point with a search for lower states in our DFT code, 2 runs (290 atoms): 68 to 70 s each on one H100.", "r²SCAN displacements of hydrogen in our DFT code (290 atoms): 1,620 s on 16 vCPUs (AMD EPYC 9755)."]}